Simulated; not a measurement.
{"material": "Zn₀.₀₆₂₅Mg₀.₉₃₇₅S/In₀.₅₆₂₅Al₀.₁₂₅Ga₀.₃₁₂₅P on Ge(110)", "family": "junctions between semiconductors of different families", "design": {"substrate": "Ge", "face": "110", "first": "Zn0.0625Mg0.9375S", "second": "In0.5625Al0.125Ga0.3125P"}, "junction": "Zn₀.₀₆₂₅Mg₀.₉₃₇₅S/In₀.₅₆₂₅Al₀.₁₂₅Ga₀.₃₁₂₅P on Ge(110)", "substrate": "Ge", "face": "110", "method": "VASP. Each layer is strained to the substrate's lattice and relaxed in r²SCAN+rVV10. Its band edges are HSE06's, plus the shift that spin–orbit coupling gives the valence edge in r²SCAN. A superlattice of the two, relaxed in r²SCAN, lines them up. An alloy's conduction edge is the centre of its lowest unfolded valley. Its valence edge comes from the centre of its cell's three top levels, split again by the standard three-band formula, with its parents' calculated splitting under this strain and the cell's own strength of spin–orbit coupling.", "check_against_measurements": {"summary": "Against 14 measured junctions between families, the barrier for holes missed by 0.38 eV on average and by up to 0.75. Ten have germanium or its tin alloy as one side, six of them from one laboratory, and all ten steps came out too large in size. Only two join a III–V to a II–VI, and both came out about 0.2 eV too small. The other two, with silicon and copper chloride, came out 0.6 eV too small, and silicon-rich layers were left out of these rules after that was seen. Ten were measured on (001), where the offset depends on the interface's make-up, and all were calculated on (110). Barriers for electrons missed by 0.34 on average, their changes were no better than predicting none, and the gaps weren't scored.", "properties": {"barrier for holes": {"bar": "missed, with values 0.38 eV off on average against a bar of 0.34, though its error in a change is 0.17 where predicting no change has 0.49", "least_change_taken_as_resolved": "0.65 eV"}}, "failed": {"barrier for electrons": "an error in a change of 0.34 eV, against a bar of 0.17 and 0.33 for predicting no change"}}, "limits": "The atoms are at rest and the interfaces abrupt. Each layer is taken as coherent and uniform, whether or not it could be grown so. This method's gaps are mostly too small, by up to about 0.3 eV in cubic III–V compounds, 0.5 in cubic II–VI ones and 0.9 in ZnO, so it can close a narrow gap that is really open. Real interfaces between families mix and dope each other, which is left out. Against the centre of the top levels in cells of 256 atoms, in r²SCAN without spin–orbit coupling, an alloy's valence edge was mostly within 0.04 eV, but up to 0.12 too low in alloys of very unlike anions, whose highest, partly localised level lay up to 0.18 above it. The small cell also mixes the valleys, so the conduction edge can lie 0.3 eV above the cell's lowest level, and is then uncertain by about 0.1.", "definition": "A barrier is the step in energy that a carrier meets in passing from the first layer into the second, as the mean of the superlattice's two interfaces. For electrons it is the second layer's conduction edge less the first's, and for holes the first layer's valence edge less the second's.", "barriers_eV": {"HSE06": {"electrons": -0.344, "holes": -2.021}, "HSE06 with spin–orbit coupling": {"electrons": -0.344, "holes": -2.023}}, "alignment_as_calculated": "of type I, with both carriers in the second layer, though its smaller barrier is near enough to zero for the method's error to change the type", "first_layer": {"material": "Zn0.0625Mg0.9375S", "cell": "one special quasirandom structure of 32 atoms", "unstrained_a_by_Vegards_law_A": 5.63, "mean_strain_in_plane_percent": 0.36, "strain_along_growth_axis_percent": -0.29, "mean_tensile_stress_in_plane_GPa": 0.3, "mean_bond_lengths_A": {"Mg–S": 2.447, "Zn–S": 2.364}, "band_gap_eV": {"HSE06": 4.39, "HSE06 with spin–orbit coupling": 4.373}, "HSE06_valleys_above_conduction_edge_eV": {"Γ": [0.0], "X": [0.38, 0.38, 0.39], "Δ": [0.59, 0.59, 0.59], "L": [1.67, 1.67, 1.7, 1.7]}, "splitting_of_top_two_valence_bands_from_its_parents_under_this_strain_eV": 0.024, "small_cells_own_highest_level_above_the_valence_edge_eV": 0.004, "structure_before_relaxing": {"cell_A": [[7.99, 0.0, 0.0], [0.0, 11.3, 0.0], [0.0, 0.0, 7.945]], "symbols": ["Zn", "S", "Mg", "S", "Mg", "S", "Mg", "S", "Mg", "S", "Mg", "S", "Mg", "S", "Mg", "S", "Mg", "S", "Mg", "S", "Mg", "S", "Mg", "S", "Mg", "S", "Mg", "S", "Mg", "S", "Mg", "S"], "positions_A": [[0.0, 0.0, 0.993], [0.0, 1.412, 2.979], [1.998, 2.825, 2.979], [1.998, 4.238, 0.993], [0.0, 0.0, 4.966], [0.0, 1.412, 6.952], [1.998, 2.825, 6.952], [1.998, 4.238, 4.966], [0.0, 5.65, 0.993], [0.0, 7.062, 2.979], [1.998, 8.475, 2.979], [1.998, 9.888, 0.993], [0.0, 5.65, 4.966], [0.0, 7.062, 6.952], [1.998, 8.475, 6.952], [1.998, 9.888, 4.966], [3.995, 0.0, 0.993], [3.995, 1.412, 2.979], [5.993, 2.825, 2.979], [5.993, 4.238, 0.993], [3.995, 0.0, 4.966], [3.995, 1.412, 6.952], [5.993, 2.825, 6.952], [5.993, 4.238, 4.966], [3.995, 5.65, 0.993], [3.995, 7.062, 2.979], [5.993, 8.475, 2.979], [5.993, 9.888, 0.993], [3.995, 5.65, 4.966], [3.995, 7.062, 6.952], [5.993, 8.475, 6.952], [5.993, 9.888, 4.966]]}, "structure_after_relaxing": {"cell_A": [[7.99, 0.0, 0.0], [0.0, 11.3, 0.0], [0.0, 0.0, 7.939]], "symbols": ["Zn", "S", "Mg", "S", "Mg", "S", "Mg", "S", "Mg", "S", "Mg", "S", "Mg", "S", "Mg", "S", "Mg", "S", "Mg", "S", "Mg", "S", "Mg", "S", "Mg", "S", "Mg", "S", "Mg", "S", "Mg", "S"], "positions_A": [[0.0, 0.006, 0.992], [-0.0, 1.366, 2.923], [1.995, 2.798, 2.952], [2.002, 4.246, 0.992], [-0.0, -0.014, 4.962], [0.0, 1.367, 7.001], [1.995, 2.8, 6.969], [1.992, 4.211, 4.96], [-0.0, 5.643, 0.992], [-0.0, 7.07, 2.975], [1.99, 8.497, 2.955], [1.942, 9.954, 0.992], [-0.0, 5.637, 4.962], [-0.0, 7.07, 6.949], [1.99, 8.497, 6.968], [1.998, 9.888, 4.962], [3.995, 0.004, 0.993], [3.995, 1.407, 2.98], [5.995, 2.798, 2.953], [5.988, 4.246, 0.992], [3.995, -0.015, 4.963], [3.995, 1.408, 6.945], [5.995, 2.799, 6.97], [5.998, 4.211, 4.961], [3.995, 5.662, 0.993], [3.995, 7.088, 2.975], [6.0, 8.497, 2.956], [6.048, 9.954, 0.993], [3.995, 5.635, 4.962], [3.995, 7.087, 6.95], [6.0, 8.497, 6.968], [5.992, 9.888, 4.962]]}}, "second_layer": {"material": "In0.5625Al0.125Ga0.3125P", "cell": "one special quasirandom structure of 32 atoms", "unstrained_a_by_Vegards_law_A": 5.692, "mean_strain_in_plane_percent": -0.74, "strain_along_growth_axis_percent": 0.39, "mean_tensile_stress_in_plane_GPa": -1.1, "mean_bond_lengths_A": {"Al–P": 2.367, "Ga–P": 2.375, "In–P": 2.526}, "band_gap_eV": {"HSE06": 2.025, "HSE06 with spin–orbit coupling": 2.006}, "HSE06_valleys_above_conduction_edge_eV": {"Γ": [0.0], "X": [0.26, 0.27, 0.09], "Δ": [0.31, 0.31, 0.14], "L": [0.38, 0.4, 0.28, 0.27]}, "splitting_of_top_two_valence_bands_from_its_parents_under_this_strain_eV": 0.04, "small_cells_own_highest_level_above_the_valence_edge_eV": 0.021, "structure_before_relaxing": {"cell_A": [[7.99, 0.0, 0.0], [0.0, 11.3, 0.0], [0.0, 0.0, 8.086]], "symbols": ["In", "P", "In", "P", "Ga", "P", "In", "P", "In", "P", "Ga", "P", "In", "P", "In", "P", "Ga", "P", "Ga", "P", "Ga", "P", "In", "P", "In", "P", "Al", "P", "Al", "P", "In", "P"], "positions_A": [[0.0, 0.0, 1.011], [0.0, 1.412, 3.032], [1.998, 2.825, 3.032], [1.998, 4.238, 1.011], [0.0, 0.0, 5.053], [0.0, 1.412, 7.075], [1.998, 2.825, 7.075], [1.998, 4.238, 5.053], [0.0, 5.65, 1.011], [0.0, 7.062, 3.032], [1.998, 8.475, 3.032], [1.998, 9.888, 1.011], [0.0, 5.65, 5.053], [0.0, 7.062, 7.075], [1.998, 8.475, 7.075], [1.998, 9.888, 5.053], [3.995, 0.0, 1.011], [3.995, 1.412, 3.032], [5.993, 2.825, 3.032], [5.993, 4.238, 1.011], [3.995, 0.0, 5.053], [3.995, 1.412, 7.075], [5.993, 2.825, 7.075], [5.993, 4.238, 5.053], [3.995, 5.65, 1.011], [3.995, 7.062, 3.032], [5.993, 8.475, 3.032], [5.993, 9.888, 1.011], [3.995, 5.65, 5.053], [3.995, 7.062, 7.075], [5.993, 8.475, 7.075], [5.993, 9.888, 5.053]]}, "structure_after_relaxing": {"cell_A": [[7.99, 0.0, 0.0], [0.0, 11.3, 0.0], [0.0, 0.0, 8.081]], "symbols": ["In", "P", "In", "P", "Ga", "P", "In", "P", "In", "P", "Ga", "P", "In", "P", "In", "P", "Ga", "P", "Ga", "P", "Ga", "P", "In", "P", "In", "P", "Al", "P", "Al", "P", "In", "P"], "positions_A": [[-0.017, -0.018, 1.058], [-0.1, 1.431, 3.139], [2.027, 2.779, 3.064], [1.994, 4.203, 1.013], [-0.018, -0.014, 4.994], [-0.0, 1.287, 6.958], [2.034, 2.769, 7.027], [2.101, 4.323, 5.037], [-0.023, 5.682, 1.076], [0.005, 7.293, 3.035], [2.038, 8.547, 3.062], [2.105, 9.888, 1.116], [-0.024, 5.686, 4.994], [-0.006, 7.085, 7.078], [2.042, 8.537, 7.036], [1.999, 9.993, 4.939], [4.013, -0.033, 1.063], [4.084, 1.322, 3.033], [5.952, 2.773, 3.065], [5.991, 4.111, 1.121], [4.013, -0.023, 5.003], [3.997, 1.181, 7.073], [5.957, 2.774, 7.033], [5.88, 4.23, 4.934], [4.016, 5.681, 1.073], [4.0, 7.173, 3.149], [5.963, 8.537, 3.062], [5.885, 9.856, 1.108], [4.01, 5.679, 5.001], [4.012, 6.964, 6.968], [5.958, 8.538, 7.036], [5.993, 9.964, 4.949]]}}, "superlattice_before_relaxing": {"cell_A": [[7.99, 0.0, 0.0], [0.0, 11.3, 0.0], [0.0, 0.0, 32.04]], "symbols": ["Zn", "S", "Mg", "S", "Mg", "S", "Mg", "S", "Mg", "S", "Mg", "S", "Mg", "S", "Mg", "S", "Mg", "S", "Mg", "S", "Mg", "S", "Mg", "S", "Mg", "S", "Mg", "S", "Mg", "S", "Mg", "S", "Zn", "S", "Mg", "S", "Mg", "S", "Mg", "S", "Mg", "S", "Mg", "S", "Mg", "S", "Mg", "S", "Mg", "S", "Mg", "S", "Mg", "S", "Mg", "S", "Mg", "S", "Mg", "S", "Mg", "S", "Mg", "S", "In", "P", "In", "P", "Ga", "P", "In", "P", "In", "P", "Ga", "P", "In", "P", "In", "P", "Ga", "P", "Ga", "P", "Ga", "P", "In", "P", "In", "P", "Al", "P", "Al", "P", "In", "P", "In", "P", "In", "P", "Ga", "P", "In", "P", "In", "P", "Ga", "P", "In", "P", "In", "P", "Ga", "P", "Ga", "P", "Ga", "P", "In", "P", "In", "P", "Al", "P", "Al", "P", "In", "P"], "positions_A": [[0.0, 0.006, 0.992], [7.99, 1.366, 2.923], [1.995, 2.798, 2.952], [2.002, 4.246, 0.992], [7.99, 11.286, 4.962], [0.0, 1.367, 7.001], [1.995, 2.8, 6.969], [1.992, 4.211, 4.96], [7.99, 5.643, 0.992], [7.99, 7.07, 2.975], [1.99, 8.497, 2.955], [1.942, 9.954, 0.992], [7.99, 5.637, 4.962], [7.99, 7.07, 6.949], [1.99, 8.497, 6.968], [1.998, 9.888, 4.962], [3.995, 0.004, 0.993], [3.995, 1.407, 2.98], [5.995, 2.798, 2.953], [5.988, 4.246, 0.992], [3.995, 11.285, 4.963], [3.995, 1.408, 6.945], [5.995, 2.799, 6.97], [5.998, 4.211, 4.961], [3.995, 5.662, 0.993], [3.995, 7.088, 2.975], [6.0, 8.497, 2.956], [6.048, 9.954, 0.993], [3.995, 5.635, 4.962], [3.995, 7.087, 6.95], [6.0, 8.497, 6.968], [5.992, 9.888, 4.962], [0.0, 0.006, 8.931], [7.99, 1.366, 10.861], [1.995, 2.798, 10.891], [2.002, 4.246, 8.931], [7.99, 11.286, 12.901], [0.0, 1.367, 14.94], [1.995, 2.8, 14.908], [1.992, 4.211, 12.899], [7.99, 5.643, 8.931], [7.99, 7.07, 10.914], [1.99, 8.497, 10.894], [1.942, 9.954, 8.931], [7.99, 5.637, 12.9], [7.99, 7.07, 14.887], [1.99, 8.497, 14.907], [1.998, 9.888, 12.901], [3.995, 0.004, 8.931], [3.995, 1.407, 10.918], [5.995, 2.798, 10.892], [5.988, 4.246, 8.931], [3.995, 11.285, 12.901], [3.995, 1.408, 14.884], [5.995, 2.799, 14.909], [5.998, 4.211, 12.9], [3.995, 5.662, 8.932], [3.995, 7.088, 10.913], [6.0, 8.497, 10.894], [6.048, 9.954, 8.931], [3.995, 5.635, 12.901], [3.995, 7.087, 14.889], [6.0, 8.497, 14.907], [5.992, 9.888, 12.901], [7.974, 11.282, 16.936], [7.891, 1.431, 19.017], [2.027, 2.779, 18.942], [1.994, 4.203, 16.89], [7.973, 11.286, 20.872], [7.99, 1.287, 22.835], [2.034, 2.769, 22.905], [2.101, 4.323, 20.914], [7.967, 5.682, 16.953], [0.005, 7.293, 18.912], [2.038, 8.547, 18.94], [2.105, 9.888, 16.993], [7.967, 5.686, 20.872], [7.984, 7.085, 22.955], [2.042, 8.537, 22.914], [1.999, 9.993, 20.817], [4.013, 11.267, 16.941], [4.084, 1.322, 18.911], [5.952, 2.773, 18.943], [5.991, 4.111, 16.999], [4.013, 11.277, 20.88], [3.997, 1.181, 22.95], [5.957, 2.774, 22.91], [5.88, 4.23, 20.812], [4.016, 5.681, 16.95], [4.0, 7.173, 19.026], [5.963, 8.537, 18.94], [5.885, 9.856, 16.986], [4.01, 5.679, 20.879], [4.012, 6.964, 22.846], [5.958, 8.538, 22.913], [5.993, 9.964, 20.826], [7.974, 11.282, 25.017], [7.891, 1.431, 27.098], [2.027, 2.779, 27.023], [1.994, 4.203, 24.971], [7.973, 11.286, 28.953], [7.99, 1.287, 30.916], [2.034, 2.769, 30.986], [2.101, 4.323, 28.996], [7.967, 5.682, 25.035], [0.005, 7.293, 26.993], [2.038, 8.547, 27.021], [2.105, 9.888, 25.074], [7.967, 5.686, 28.953], [7.984, 7.085, 31.036], [2.042, 8.537, 30.995], [1.999, 9.993, 28.898], [4.013, 11.267, 25.022], [4.084, 1.322, 26.992], [5.952, 2.773, 27.024], [5.991, 4.111, 25.08], [4.013, 11.277, 28.961], [3.997, 1.181, 31.032], [5.957, 2.774, 30.992], [5.88, 4.23, 28.893], [4.016, 5.681, 25.031], [4.0, 7.173, 27.107], [5.963, 8.537, 27.021], [5.885, 9.856, 25.067], [4.01, 5.679, 28.96], [4.012, 6.964, 30.927], [5.958, 8.538, 30.994], [5.993, 9.964, 28.908]]}, "superlattice_after_relaxing": {"cell_A": [[7.99, 0.0, 0.0], [0.0, 11.3, 0.0], [0.0, 0.0, 32.04]], "symbols": ["Zn", "S", "Mg", "S", "Mg", "S", "Mg", "S", "Mg", "S", "Mg", "S", "Mg", "S", "Mg", "S", "Mg", "S", "Mg", "S", "Mg", "S", "Mg", "S", "Mg", "S", "Mg", "S", "Mg", "S", "Mg", "S", "Zn", "S", "Mg", "S", "Mg", "S", "Mg", "S", "Mg", "S", "Mg", "S", "Mg", "S", "Mg", "S", "Mg", "S", "Mg", "S", "Mg", "S", "Mg", "S", "Mg", "S", "Mg", "S", "Mg", "S", "Mg", "S", "In", "P", "In", "P", "Ga", "P", "In", "P", "In", "P", "Ga", "P", "In", "P", "In", "P", "Ga", "P", "Ga", "P", "Ga", "P", "In", "P", "In", "P", "Al", "P", "Al", "P", "In", "P", "In", "P", "In", "P", "Ga", "P", "In", "P", "In", "P", "Ga", "P", "In", "P", "In", "P", "Ga", "P", "Ga", "P", "Ga", "P", "In", "P", "In", "P", "Al", "P", "Al", "P", "In", "P"], "positions_A": [[0.005, -0.004, 0.933], [7.992, 1.272, 2.936], [1.988, 2.686, 3.002], [2.004, 4.149, 1.049], [7.992, 11.185, 4.96], [0.003, 1.268, 6.987], [1.993, 2.698, 6.959], [1.998, 4.127, 4.975], [7.991, 5.558, 1.057], [7.991, 6.966, 3.038], [1.982, 8.385, 2.972], [1.938, 9.896, 1.032], [7.992, 5.536, 5.006], [7.993, 6.973, 6.972], [1.988, 8.395, 6.958], [2.002, 9.795, 4.962], [3.992, -0.063, 1.009], [3.997, 1.321, 3.009], [6.006, 2.69, 2.978], [5.986, 4.146, 1.007], [3.998, 11.194, 4.985], [3.999, 1.311, 6.97], [6.003, 2.701, 6.962], [5.998, 4.122, 4.965], [3.995, 5.582, 1.007], [3.997, 6.994, 2.994], [6.011, 8.385, 2.981], [6.053, 9.912, 1.056], [3.999, 5.55, 4.976], [3.999, 6.993, 6.956], [6.008, 8.395, 6.958], [5.993, 9.795, 4.966], [0.004, -0.103, 8.91], [7.993, 1.272, 10.832], [1.993, 2.695, 10.868], [2.003, 4.147, 8.917], [7.995, 11.191, 12.851], [-0.001, 1.328, 14.841], [2.014, 2.719, 14.846], [2.001, 4.118, 12.846], [7.993, 5.546, 8.945], [7.993, 6.966, 10.927], [1.987, 8.392, 10.901], [1.949, 9.847, 8.932], [7.993, 5.526, 12.901], [7.985, 7.049, 14.824], [2.021, 8.437, 14.901], [2.003, 9.807, 12.887], [4.0, -0.096, 8.961], [3.998, 1.311, 10.961], [6.004, 2.7, 10.898], [5.993, 4.142, 8.932], [3.997, 11.197, 12.955], [3.999, 1.265, 15.014], [5.981, 2.73, 14.914], [5.993, 4.115, 12.896], [3.999, 5.556, 8.928], [3.999, 6.992, 10.904], [6.01, 8.391, 10.891], [6.05, 9.848, 8.926], [3.997, 5.529, 12.87], [4.006, 7.002, 14.832], [5.975, 8.44, 14.862], [5.993, 9.818, 12.863], [7.971, 11.275, 17.035], [7.892, 1.546, 19.018], [2.026, 2.907, 18.884], [1.995, 4.271, 16.784], [7.973, 11.399, 20.88], [7.988, 1.396, 22.846], [2.03, 2.881, 22.895], [2.101, 4.423, 20.893], [7.971, 5.713, 17.011], [0.004, 7.403, 18.892], [2.036, 8.671, 18.934], [2.107, 9.92, 16.943], [7.966, 5.79, 20.859], [7.981, 7.185, 22.946], [2.035, 8.64, 22.912], [1.996, 10.097, 20.823], [4.018, 11.276, 17.048], [4.084, 1.434, 18.923], [5.953, 2.899, 18.934], [5.993, 4.173, 16.96], [4.009, 11.384, 20.883], [3.994, 1.293, 22.939], [5.956, 2.884, 22.909], [5.876, 4.338, 20.818], [4.011, 5.704, 17.049], [3.998, 7.289, 19.039], [5.963, 8.657, 18.922], [5.884, 9.875, 16.917], [4.005, 5.788, 20.888], [4.01, 7.072, 22.853], [5.959, 8.646, 22.909], [5.993, 10.071, 20.823], [7.971, 11.393, 25.031], [7.888, 1.538, 27.121], [2.025, 2.893, 27.034], [1.991, 4.308, 24.973], [7.968, 11.394, 28.984], [7.988, 1.297, 31.015], [2.013, 2.793, 30.915], [2.089, 4.448, 29.015], [7.965, 5.789, 25.032], [0.0, 7.4, 26.988], [2.033, 8.654, 27.009], [2.1, 9.996, 25.067], [7.959, 5.823, 28.973], [7.985, 7.085, 31.137], [2.002, 8.539, 30.891], [1.994, 10.099, 28.884], [4.008, 11.376, 24.996], [4.082, 1.432, 26.951], [5.95, 2.886, 27.012], [5.99, 4.221, 25.073], [4.01, 11.391, 28.907], [3.993, 1.276, 30.936], [5.974, 2.79, 30.863], [5.88, 4.36, 28.873], [4.011, 5.788, 25.038], [3.996, 7.277, 27.111], [5.96, 8.643, 27.016], [5.882, 9.965, 25.064], [4.004, 5.817, 28.998], [4.003, 7.028, 31.006], [5.988, 8.547, 30.935], [5.991, 10.062, 28.911]]}, "run_times": ["r²SCAN+rVV10 relaxation of a strained layer in VASP, 2 runs (32 atoms): 1,446 to 1,968 s each on 16 vCPUs (AMD EPYC).", "r²SCAN and HSE06 levels of a strained layer in VASP, 2 runs (32 atoms): 1,231 to 1,545 s each on 16 vCPUs (AMD EPYC).", "r²SCAN levels of a strained layer, without and with spin–orbit coupling, in VASP, 2 runs (32 atoms): 549 to 933 s each on 16 vCPUs (AMD EPYC).", "r²SCAN relaxation of the superlattice in VASP (128 atoms): 5,406 s on 60 vCPUs (AMD EPYC)."]}